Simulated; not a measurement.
{"material": "β-Al₀.₂₅In₀.₂₅Ga₁.₅O₃/β-Al₀.₅Ga₁.₅O₃ on β-Ga₂O₃(010)", "family": "junctions of β-Ga₂O₃'s alloys", "design": {"substrate": "beta-Ga2O3", "face": "010", "first": "beta-Al0.25In0.25Ga1.5O3", "second": "beta-Al0.5Ga1.5O3"}, "junction": "β-Al₀.₂₅In₀.₂₅Ga₁.₅O₃/β-Al₀.₅Ga₁.₅O₃ on β-Ga₂O₃(010)", "structure": "β-gallia", "substrate": "β-Ga₂O₃", "face": "(010)", "method": {"program": "dft", "version": "0.2.0 for most permittivities and relaxations of superlattices", "settings": "PAW at 520 eV. Each layer is relaxed in r²SCAN as a strained bulk crystal. Its band edges are those of a dielectric-dependent hybrid, which is PBE0 with its share of exact exchange set once to the inverse of the layer's electronic permittivity in r²SCAN. r²SCAN adds the shifts from a finer k-mesh and from spin–orbit coupling. The potentials at the atoms of an r²SCAN superlattice line up the two layers, whose middles are held while the interfaces relax, and the barriers are the mean of its two interfaces'."}, "check_against_measurements": {"summary": "The barrier for electrons was compared with 10 measured junctions of β-(Al,Ga)₂O₃ on β-Ga₂O₃ (Bhuiyan et al., 2020, 2021 and 2023; Wakabayashi et al., 2018), each a valence offset from photoemission plus measured gaps, with up to 52% Al, which was rounded to eighths. Its mean error was 0.07 eV in a value and 0.12 eV in a change between two junctions, but nine of the ten come from one laboratory and are uncertain by 0.15 to 0.2 eV, and four are on (100), which isn't offered here since its calculated value depends by up to 0.2 eV on where the alloy's cell is cut. The barrier for holes, on which the type of alignment rests, failed its check, and the face's effect, alloys with In or more Al, other substrates and the gaps are unchecked.", "properties": {"barrier for electrons": {"bar": "met", "least_change_taken_as_resolved": "0.2 eV"}}, "failed": {"barrier for holes": "an error in a change of 0.133 eV, against a bar of 0.06 and 0.125 for predicting no change"}}, "warnings": "An alloy is one small ordered cell, the interfaces are undoped, and the atoms don't vibrate. Whether a layer could be grown, or would relax its strain, separate or take another structure, is untested.", "definitions": "The barrier for electrons is the second layer's conduction edge less the first's, and that for holes is the first's valence edge less the second's. Of the four methods, the last is the result, and the only one that the check against measurements speaks of. The substrate only sets the lattice in the plane. Strain is positive under tension, against a lattice that in an alloy is interpolated linearly between calculated ones.", "barriers_from_the_first_layer_into_the_second_eV": {"r²SCAN": {"electrons": 0.429, "holes": -0.117}, "HSE06": {"electrons": 0.431, "holes": -0.108}, "dielectric-dependent hybrid": {"electrons": 0.469, "holes": -0.045}, "that hybrid with spin–orbit coupling": {"electrons": 0.469, "holes": -0.045}}, "calculated_alignment": "between straddling and staggered, as one barrier is under 0.1 eV", "layers": [{"material": "β-Al₀.₂₅In₀.₂₅Ga₁.₅O₃", "is_an_ordered_model_of_an_alloy": true, "strains_along_the_cell_vectors_in_the_plane_percent": [-0.5, -1.02], "principal_strains_in_the_plane_percent": [-1.34, -0.37], "strain_along_the_growth_percent": 0.46, "mean_bonds_A": {"In–O": 2.131, "Ga–O": 2.003, "Al–O": 1.948, "Ga–O in tetrahedra": 1.842}, "electronic_permittivity_r2scan": 3.69, "share_of_exact_exchange": 0.271, "orbitals_of_the_edges_r2scan": {"valence": {"O 2p": 0.985, "Ga 3d": 0.011}, "conduction": {"O 2s": 0.306, "O 2p": 0.038, "In 5s": 0.12, "Ga 4s": 0.487, "Ga 4p": 0.011, "Al 3s": 0.038}}, "gap_eV": {"r²SCAN": 2.966, "HSE06": 4.083, "dielectric-dependent hybrid": 5.015, "that hybrid with spin–orbit coupling": 5.016}, "structure_before_relaxing_A": {"symbols": ["O", "O", "O", "O", "O", "O", "O", "O", "O", "O", "O", "O", "In", "Ga", "Ga", "Al", "Ga", "Ga", "Ga", "Ga"], "cell": [[5.809, 0.0, 0.0], [-2.925066, 11.899769, 0.0], [0.0, 0.0, 3.08582]], "positions": [[0.156354, 1.963462, 0.0], [2.764431, 2.05866, 0.0], [0.04208, 5.902285, 0.0], [2.841854, 5.997484, 0.0], [0.119503, 9.841109, 0.0], [2.72758, 9.936307, 0.0], [4.304387, 0.047599, 1.54291], [1.582036, 3.891225, 1.54291], [4.190113, 3.986423, 1.54291], [-1.306179, 7.913346, 1.54291], [1.301898, 8.008545, 1.54291], [-1.420453, 11.85217, 1.54291], [2.990452, 4.045922, 0.0], [-0.106518, 7.853848, 0.0], [1.356015, 1.903963, 1.54291], [1.527919, 9.995806, 1.54291], [4.354899, 1.070979, 0.0], [-1.470965, 10.82879, 0.0], [-0.008432, 4.878905, 1.54291], [2.892366, 7.020864, 1.54291]]}, "structure_after_relaxing_A": {"symbols": ["O", "O", "O", "O", "O", "O", "O", "O", "O", "O", "O", "O", "In", "Ga", "Ga", "Al", "Ga", "Ga", "Ga", "Ga"], "cell": [[5.809, 0.0, 0.0], [-2.925066, 11.899769, 0.0], [0.0, 0.0, 3.084163]], "positions": [[0.108369, 1.820526, 0.0], [2.705071, 1.898684, 0.0], [0.097661, 5.990014, 0.0], [2.887297, 6.192791, 0.0], [0.155158, 9.88106, 0.0], [2.656668, 9.942785, 0.0], [4.295977, -0.058725, 1.542082], [1.487696, 3.821811, 1.542082], [4.365185, 3.966412, 1.542082], [-1.253187, 8.006634, 1.542082], [1.317648, 8.125497, 1.542082], [-1.466552, 11.758752, 1.542082], [2.988538, 4.06399, 0.0], [-0.062183, 7.920304, 0.0], [1.283253, 1.776055, 1.542082], [1.506962, 10.015277, 1.542082], [4.30332, 0.946083, 0.0], [-1.503131, 10.758053, 0.0], [0.044103, 4.976214, 1.542082], [2.921489, 7.195474, 1.542082]]}}, {"material": "β-Al₀.₅Ga₁.₅O₃", "is_an_ordered_model_of_an_alloy": true, "strains_along_the_cell_vectors_in_the_plane_percent": [0.83, 0.92], "principal_strains_in_the_plane_percent": [0.82, 0.96], "strain_along_the_growth_percent": -0.83, "mean_bonds_A": {"Al–O": 1.945, "Ga–O": 1.995, "Ga–O in tetrahedra": 1.848}, "electronic_permittivity_r2scan": 3.57, "share_of_exact_exchange": 0.28, "orbitals_of_the_edges_r2scan": {"valence": {"O 2p": 0.983, "Ga 4p": 0.006, "Ga 3d": 0.006}, "conduction": {"O 2s": 0.303, "O 2p": 0.046, "Al 3s": 0.075, "Ga 4s": 0.559, "Ga 4p": 0.016}}, "gap_eV": {"r²SCAN": 3.278, "HSE06": 4.406, "dielectric-dependent hybrid": 5.439, "that hybrid with spin–orbit coupling": 5.44}, "structure_before_relaxing_A": {"symbols": ["O", "O", "O", "O", "O", "O", "O", "O", "O", "O", "O", "O", "Al", "Al", "Ga", "Ga", "Ga", "Ga", "Ga", "Ga"], "cell": [[5.809, 0.0, 0.0], [-2.925066, 11.899769, 0.0], [0.0, 0.0, 2.991042]], "positions": [[0.156354, 1.963462, 0.0], [2.764431, 2.05866, 0.0], [0.04208, 5.902285, 0.0], [2.841854, 5.997484, 0.0], [0.119503, 9.841109, 0.0], [2.72758, 9.936307, 0.0], [4.304387, 0.047599, 1.495521], [1.582036, 3.891225, 1.495521], [4.190113, 3.986423, 1.495521], [-1.306179, 7.913346, 1.495521], [1.301898, 8.008545, 1.495521], [-1.420453, 11.85217, 1.495521], [2.990452, 4.045922, 0.0], [-0.106518, 7.853848, 0.0], [1.356015, 1.903963, 1.495521], [1.527919, 9.995806, 1.495521], [4.354899, 1.070979, 0.0], [-1.470965, 10.82879, 0.0], [-0.008432, 4.878905, 1.495521], [2.892366, 7.020864, 1.495521]]}, "structure_after_relaxing_A": {"symbols": ["O", "O", "O", "O", "O", "O", "O", "O", "O", "O", "O", "O", "Al", "Al", "Ga", "Ga", "Ga", "Ga", "Ga", "Ga"], "cell": [[5.809, 0.0, 0.0], [-2.925066, 11.899769, 0.0], [0.0, 0.0, 2.982012]], "positions": [[0.155898, 1.981749, 0.0], [2.794061, 2.137197, 0.0], [0.035914, 5.950538, 0.0], [2.84802, 5.949231, 0.0], [0.089873, 9.762572, 0.0], [2.728036, 9.91802, 0.0], [4.297626, 0.031885, 1.491006], [1.61184, 3.928555, 1.491006], [4.146273, 4.044425, 1.491006], [-1.262339, 7.855344, 1.491006], [1.272094, 7.971214, 1.491006], [-1.413692, 11.867884, 1.491006], [2.977465, 4.0897, 0.0], [-0.093531, 7.810069, 0.0], [1.386395, 1.920402, 1.491006], [1.497539, 9.979367, 1.491006], [4.353545, 1.100213, 0.0], [-1.469611, 10.799557, 0.0], [-0.017654, 4.879998, 1.491006], [2.901588, 7.019771, 1.491006]]}}], "superlattice": {"thicknesses_A": {"β-Al₀.₂₅In₀.₂₅Ga₁.₅O₃": 10.8, "β-Al₀.₅Ga₁.₅O₃": 10.4}, "atoms_held": [2, 5, 9, 12, 16, 19, 22, 25, 29, 32, 36, 39, 44, 47, 50, 53, 58, 61, 64, 67, 71, 74, 78, 81, 85, 88, 93, 96, 100, 103, 107, 110, 113, 116, 121, 124, 127, 130, 135, 138], "structure_before_relaxing_A": {"symbols": ["O", "O", "O", "O", "O", "O", "O", "O", "O", "O", "O", "O", "O", "O", "O", "O", "O", "O", "O", "O", "O", "O", "O", "O", "O", "O", "O", "O", "O", "O", "O", "O", "O", "O", "O", "O", "O", "O", "O", "O", "O", "O", "In", "In", "In", "In", "Ga", "Ga", "Ga", "Ga", "Ga", "Ga", "Al", "Al", "Al", "Al", "Ga", "Ga", "Ga", "Ga", "Ga", "Ga", "Ga", "Ga", "Ga", "Ga", "Ga", "Ga", "Ga", "Ga", "O", "O", "O", "O", "O", "O", "O", "O", "O", "O", "O", "O", "O", "O", "O", "O", "O", "O", "O", "O", "O", "O", "O", "O", "O", "O", "O", "O", "O", "O", "O", "O", "O", "O", "O", "O", "O", "O", "O", "O", "O", "O", "Al", "Al", "Al", "Al", "Al", "Al", "Al", "Ga", "Ga", "Ga", "Ga", "Ga", "Ga", "Ga", "Ga", "Ga", "Ga", "Ga", "Ga", "Ga", "Ga", "Ga", "Ga", "Ga", "Ga", "Ga", "Ga", "Ga"], "cell": [[5.809, 0.0, 0.0], [-2.925066, 11.899769, 0.0], [0.0, 0.0, 21.231612]], "positions": [[0.108369, 1.820526, -0.0], [0.108369, 1.820526, 3.084163], [0.108369, 1.820526, 6.168326], [0.108369, 1.820526, 9.252489], [2.705071, 1.898684, 3.084163], [2.705071, 1.898684, 6.168326], [2.705071, 1.898684, 9.252489], [0.097661, 5.990014, -0.0], [0.097661, 5.990014, 3.084163], [0.097661, 5.990014, 6.168326], [0.097661, 5.990014, 9.252489], [2.887297, 6.192791, 3.084163], [2.887297, 6.192791, 6.168326], [2.887297, 6.192791, 9.252489], [0.155158, 9.88106, -0.0], [0.155158, 9.88106, 3.084163], [0.155158, 9.88106, 6.168326], [0.155158, 9.88106, 9.252489], [2.656668, 9.942785, 3.084163], [2.656668, 9.942785, 6.168326], [2.656668, 9.942785, 9.252489], [1.370911, 11.841044, 1.542082], [1.370911, 11.841044, 4.626245], [1.370911, 11.841044, 7.710408], [1.487696, 3.821811, 1.542082], [1.487696, 3.821811, 4.626245], [1.487696, 3.821811, 7.710408], [1.487696, 3.821811, 10.794571], [4.365185, 3.966412, 1.542082], [4.365185, 3.966412, 4.626245], [4.365185, 3.966412, 7.710408], [-1.253187, 8.006634, 1.542082], [-1.253187, 8.006634, 4.626245], [-1.253187, 8.006634, 7.710408], [-1.253187, 8.006634, 10.794571], [1.317648, 8.125497, 1.542082], [1.317648, 8.125497, 4.626245], [1.317648, 8.125497, 7.710408], [-1.466552, 11.758752, 1.542082], [-1.466552, 11.758752, 4.626245], [-1.466552, 11.758752, 7.710408], [-1.466552, 11.758752, 10.794571], [2.988538, 4.06399, -0.0], [2.988538, 4.06399, 3.084163], [2.988538, 4.06399, 6.168326], [2.988538, 4.06399, 9.252489], [-0.062183, 7.920304, 3.084163], [-0.062183, 7.920304, 6.168326], [-0.062183, 7.920304, 9.252489], [1.283253, 1.776055, 1.542082], [1.283253, 1.776055, 4.626245], [1.283253, 1.776055, 7.710408], [1.506962, 10.015277, 1.542082], [1.506962, 10.015277, 4.626245], [1.506962, 10.015277, 7.710408], [1.506962, 10.015277, 10.794571], [4.30332, 0.946083, -0.0], [4.30332, 0.946083, 3.084163], [4.30332, 0.946083, 6.168326], [4.30332, 0.946083, 9.252489], [-1.503131, 10.758053, 3.084163], [-1.503131, 10.758053, 6.168326], [-1.503131, 10.758053, 9.252489], [0.044103, 4.976214, 1.542082], [0.044103, 4.976214, 4.626245], [0.044103, 4.976214, 7.710408], [2.921489, 7.195474, 1.542082], [2.921489, 7.195474, 4.626245], [2.921489, 7.195474, 7.710408], [2.921489, 7.195474, 10.794571], [0.155898, 1.981749, 12.285577], [0.155898, 1.981749, 15.267589], [0.155898, 1.981749, 18.2496], [2.794061, 2.137197, 12.285577], [2.794061, 2.137197, 15.267589], [2.794061, 2.137197, 18.2496], [2.794061, 2.137197, 0.0], [0.035914, 5.950538, 12.285577], [0.035914, 5.950538, 15.267589], [0.035914, 5.950538, 18.2496], [2.84802, 5.949231, 12.285577], [2.84802, 5.949231, 15.267589], [2.84802, 5.949231, 18.2496], [2.84802, 5.949231, 0.0], [0.089873, 9.762572, 12.285577], [0.089873, 9.762572, 15.267589], [0.089873, 9.762572, 18.2496], [2.728036, 9.91802, 12.285577], [2.728036, 9.91802, 15.267589], [2.728036, 9.91802, 18.2496], [2.728036, 9.91802, 0.0], [4.297626, 0.031885, 10.794571], [4.297626, 0.031885, 13.776583], [4.297626, 0.031885, 16.758595], [4.297626, 0.031885, 19.740606], [1.61184, 3.928555, 13.776583], [1.61184, 3.928555, 16.758595], [1.61184, 3.928555, 19.740606], [4.146273, 4.044425, 10.794571], [4.146273, 4.044425, 13.776583], [4.146273, 4.044425, 16.758595], [4.146273, 4.044425, 19.740606], [-1.262339, 7.855344, 13.776583], [-1.262339, 7.855344, 16.758595], [-1.262339, 7.855344, 19.740606], [1.272094, 7.971214, 10.794571], [1.272094, 7.971214, 13.776583], [1.272094, 7.971214, 16.758595], [1.272094, 7.971214, 19.740606], [-1.413692, 11.867884, 13.776583], [-1.413692, 11.867884, 16.758595], [-1.413692, 11.867884, 19.740606], [2.977465, 4.0897, 12.285577], [2.977465, 4.0897, 15.267589], [2.977465, 4.0897, 18.2496], [-0.093531, 7.810069, 12.285577], [-0.093531, 7.810069, 15.267589], [-0.093531, 7.810069, 18.2496], [-0.093531, 7.810069, 0.0], [1.386395, 1.920402, 10.794571], [1.386395, 1.920402, 13.776583], [1.386395, 1.920402, 16.758595], [1.386395, 1.920402, 19.740606], [1.497539, 9.979367, 13.776583], [1.497539, 9.979367, 16.758595], [1.497539, 9.979367, 19.740606], [4.353545, 1.100213, 12.285577], [4.353545, 1.100213, 15.267589], [4.353545, 1.100213, 18.2496], [-1.469611, 10.799557, 12.285577], [-1.469611, 10.799557, 15.267589], [-1.469611, 10.799557, 18.2496], [-1.469611, 10.799557, 0.0], [-0.017654, 4.879998, 10.794571], [-0.017654, 4.879998, 13.776583], [-0.017654, 4.879998, 16.758595], [-0.017654, 4.879998, 19.740606], [2.901588, 7.019771, 13.776583], [2.901588, 7.019771, 16.758595], [2.901588, 7.019771, 19.740606]]}, "structure_after_relaxing_A": {"symbols": ["O", "O", "O", "O", "O", "O", "O", "O", "O", "O", "O", "O", "O", "O", "O", "O", "O", "O", "O", "O", "O", "O", "O", "O", "O", "O", "O", "O", "O", "O", "O", "O", "O", "O", "O", "O", "O", "O", "O", "O", "O", "O", "In", "In", "In", "In", "Ga", "Ga", "Ga", "Ga", "Ga", "Ga", "Al", "Al", "Al", "Al", "Ga", "Ga", "Ga", "Ga", "Ga", "Ga", "Ga", "Ga", "Ga", "Ga", "Ga", "Ga", "Ga", "Ga", "O", "O", "O", "O", "O", "O", "O", "O", "O", "O", "O", "O", "O", "O", "O", "O", "O", "O", "O", "O", "O", "O", "O", "O", "O", "O", "O", "O", "O", "O", "O", "O", "O", "O", "O", "O", "O", "O", "O", "O", "O", "O", "Al", "Al", "Al", "Al", "Al", "Al", "Al", "Ga", "Ga", "Ga", "Ga", "Ga", "Ga", "Ga", "Ga", "Ga", "Ga", "Ga", "Ga", "Ga", "Ga", "Ga", "Ga", "Ga", "Ga", "Ga", "Ga", "Ga"], "cell": [[5.809, 0.0, 0.0], [-2.925066, 11.899769, 0.0], [0.0, 0.0, 21.231612]], "positions": [[0.114651, 1.891038, 0.034644], [0.101612, 1.83401, 3.097993], [0.108369, 1.820526, 6.168326], [0.107707, 1.878348, 9.247264], [2.704814, 1.91101, 3.099584], [2.705071, 1.898684, 6.168326], [2.720533, 1.924561, 9.245347], [0.059145, 5.990224, 0.007503], [0.099538, 5.983802, 3.089106], [0.097661, 5.990014, 6.168326], [0.060891, 5.931597, 9.271488], [2.895297, 6.200902, 3.090392], [2.887297, 6.192791, 6.168326], [2.867052, 6.182578, 9.223537], [0.118552, 9.802456, 0.069668], [0.149509, 9.872117, 3.08465], [0.155158, 9.88106, 6.168326], [0.141834, 9.855092, 9.26188], [2.657261, 9.924018, 3.096908], [2.656668, 9.942785, 6.168326], [2.653693, 9.941975, 9.231418], [1.365717, 11.836523, 1.566028], [1.370911, 11.841044, 4.626245], [1.368023, 11.838103, 7.709304], [1.502386, 3.836202, 1.539254], [1.487696, 3.821811, 4.626245], [1.503174, 3.824929, 7.728499], [1.556299, 3.875056, 10.914241], [4.376423, 3.953085, 1.52986], [4.365185, 3.966412, 4.626245], [4.355966, 3.959536, 7.731817], [-1.220343, 7.959898, 1.499351], [-1.253187, 8.006634, 4.626245], [-1.251334, 7.99768, 7.718966], [-1.260083, 7.918867, 10.837898], [1.293433, 8.09535, 1.519657], [1.317648, 8.125497, 4.626245], [1.308186, 8.118072, 7.712627], [-1.462233, 11.787239, 1.573998], [-1.466552, 11.758752, 4.626245], [-1.467218, 11.772233, 7.704773], [-1.442084, 11.812935, 10.750312], [3.015473, 4.079688, -0.03228], [2.996801, 4.079549, 3.075144], [2.988538, 4.06399, 6.168326], [3.012416, 4.080714, 9.312294], [-0.069749, 7.904245, 3.073139], [-0.062183, 7.920304, 6.168326], [-0.084902, 7.872259, 9.279134], [1.292633, 1.810812, 1.572634], [1.283253, 1.776055, 4.626245], [1.291223, 1.798821, 7.703257], [1.482545, 9.994363, 1.581554], [1.506962, 10.015277, 4.626245], [1.501524, 10.004449, 7.70275], [1.484884, 9.990777, 10.744121], [4.326109, 0.984213, 0.059374], [4.299716, 0.958028, 3.097331], [4.30332, 0.946083, 6.168326], [4.32003, 0.959303, 9.236491], [-1.509198, 10.756407, 3.092757], [-1.503131, 10.758053, 6.168326], [-1.505291, 10.764097, 9.237877], [0.050422, 4.979134, 1.542375], [0.044103, 4.976214, 4.626245], [0.045603, 4.960722, 7.706608], [2.926106, 7.214152, 1.555574], [2.921489, 7.195474, 4.626245], [2.916885, 7.198853, 7.703146], [2.903485, 7.108168, 10.804908], [0.149328, 1.902503, 12.274305], [0.155898, 1.981749, 15.267589], [0.158809, 1.919425, 18.247221], [2.785831, 2.099987, 12.286495], [2.794061, 2.137197, 15.267589], [2.782524, 2.112685, 18.251583], [2.718366, 1.928659, 0.042505], [0.064614, 6.006197, 12.300227], [0.035914, 5.950538, 15.267589], [0.062652, 6.001586, 18.220891], [2.846432, 5.963807, 12.258178], [2.84802, 5.949231, 15.267589], [2.853422, 5.972969, 18.276914], [2.862531, 6.166213, 0.06216], [0.109767, 9.790477, 12.243323], [0.089873, 9.762572, 15.267589], [0.096192, 9.773396, 18.240907], [2.686269, 9.934325, 12.205192], [2.728036, 9.91802, 15.267589], [2.727188, 9.898107, 18.263915], [2.684957, 9.925442, 0.111524], [4.288885, -0.046889, 10.77429], [4.292414, 0.025635, 13.778968], [4.297626, 0.031885, 16.758595], [4.289855, 0.004645, 19.744493], [1.609279, 3.924691, 13.782028], [1.61184, 3.928555, 16.758595], [1.555994, 3.887675, 19.611314], [4.249841, 4.012327, 10.995053], [4.149277, 4.05784, 13.807338], [4.146273, 4.044425, 16.758595], [4.263533, 4.016416, 19.535552], [-1.265165, 7.874299, 13.77933], [-1.262339, 7.855344, 16.758595], [-1.231987, 7.913525, 19.742595], [1.299529, 8.068774, 10.816334], [1.279754, 7.987077, 13.776183], [1.272094, 7.971214, 16.758595], [1.274004, 8.013714, 19.751167], [-1.4233, 11.837681, 13.757817], [-1.413692, 11.867884, 16.758595], [-1.445104, 11.803065, 19.769837], [2.970073, 4.069358, 12.350331], [2.977465, 4.0897, 15.267589], [2.96936, 4.082486, 18.195031], [-0.072644, 7.861826, 12.304535], [-0.093531, 7.810069, 15.267589], [-0.082684, 7.847985, 18.23373], [-0.059469, 7.876718, 0.004889], [1.334399, 1.842093, 10.761087], [1.379006, 1.886626, 13.763511], [1.386395, 1.920402, 16.758595], [1.339727, 1.844429, 19.756247], [1.507931, 9.991816, 13.756313], [1.497539, 9.979367, 16.758595], [1.510493, 9.992587, 19.778033], [4.332749, 1.051565, 12.255186], [4.353545, 1.100213, 15.267589], [4.338223, 1.087346, 18.258169], [-1.487333, 10.770795, 12.256746], [-1.469611, 10.799557, 15.267589], [-1.47371, 10.788428, 18.247046], [-1.487229, 10.761825, 0.05507], [0.014467, 4.921583, 10.827944], [-0.015162, 4.89349, 13.769896], [-0.017654, 4.879998, 16.758595], [0.01974, 4.943467, 19.705124], [2.905104, 7.020027, 13.769883], [2.901588, 7.019771, 16.758595], [2.923288, 7.11249, 19.729897]]}}, "run_times": ["r²SCAN relaxation of a strained layer in the DFT code (20 atoms): 48 s on 16 vCPUs (AMD EPYC).", "r²SCAN bands and permittivity of a strained layer in the DFT code (20 atoms): 122 s on 16 vCPUs (AMD EPYC).", "r²SCAN, HSE06, dielectric-dependent hybrid and spin–orbit levels of a strained layer in the DFT code (20 atoms): 103 s on 16 vCPUs (AMD EPYC).", "r²SCAN relaxation of a strained layer in the DFT code (20 atoms): 44 s on 16 vCPUs (AMD EPYC).", "r²SCAN bands and permittivity of a strained layer in the DFT code (20 atoms): 293 s on 16 vCPUs (AMD EPYC).", "r²SCAN, HSE06, dielectric-dependent hybrid and spin–orbit levels of a strained layer in the DFT code (20 atoms): 68 s on 16 vCPUs (AMD EPYC).", "r²SCAN relaxation of the superlattice (140 atoms): 154 s on 16 vCPUs (Intel Xeon)."]}